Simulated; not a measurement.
{"formula": "RbInSnCl6", "space_group": "P312", "property": "electric field gradients and quadrupole couplings", "method": {"name": "r²SCAN+rVV10", "program": "dft", "known_error": "In our tests on 74 crystals, 83 quadrupole couplings of various elements lay typically 10% from the measured ones, and within 25% four times in five, though small ones can be far off."}, "notes": ["The gradients are for atoms at rest. Vzz is the tensor's principal value of largest size. A coupling is the size of eQVzz/h, for the isotope's tabulated quadrupole moment Q (Stone, IAEA, INDC(NDS)-0833, 2021).", "Spin–orbit coupling is left out, which can move the gradients at and beside In and Sn. In our tests it moved some heavy elements' by next to nothing, and Bi's in Bi₂Se₃ by over half.", "The remaining notes are on the crystal's structure and ground state.", "The gap of a halide in r²SCAN+rVV10 is typically 25 to 35% too narrow, by our tests."], "structure": {"cell": {"a": 7.076, "c": 6.732}, "sites": [["Rb", "1a", 0, 0, 0], ["In", "1d", "1/3", "2/3", 0.5], ["Sn", "1f", "2/3", "1/3", 0.5], ["Cl", "6l", 0.0329, 0.387, 0.2802]], "relaxed_in": "r²SCAN+rVV10", "starting_structure": "a calculated one from the Alexandria database"}, "values": {"sites": {"Rb": {"Vzz_1e21_V_per_m2": -0.72, "asymmetry": 0.0, "isotope": "87Rb", "quadrupole_coupling_size_MHz": 2.33, "highest_NQR_line_MHz": 1.16}, "In": {"Vzz_1e21_V_per_m2": -0.145, "asymmetry": 0.0, "isotope": "115In", "quadrupole_coupling_size_MHz": 2.7, "highest_NQR_line_MHz": 0.45}, "Sn": {"Vzz_1e21_V_per_m2": 2.45, "asymmetry": 0.0}, "Cl": {"Vzz_1e21_V_per_m2": 9.73, "asymmetry": 0.79, "Vzz_axis": "towards a neighbouring In", "isotope": "35Cl", "quadrupole_coupling_size_MHz": 19.2, "highest_NQR_line_MHz": 10.6}}}, "ground_state": {"method": "r²SCAN+rVV10", "program": "dft", "energy_above_hull_meV_per_atom": 50, "magnetic_order": "none"}, "notes_on_the_results": {"notes": ["By Löwdin's projections, Cl's p orbital along the axis of Vzz holds 1.72 electrons, and the two across it 1.89 each on average. These counts move charge from anions to cations, so they compare only between sites with like neighbours, and to about 0.03 electron. In our tests an imbalance of under 0.2 electron followed the gradient poorly."]}, "run_times": {"this_property": ["r²SCAN+rVV10 single point with electric field gradients (9 atoms, 150 k-points): 28 s on 4 vCPUs (Intel Xeon).", "r²SCAN+rVV10 single point (9 atoms, 150 k-points): 36 s on 4 vCPUs (Intel Xeon).", "Together these used 4.3 vCPU-minutes."]}}